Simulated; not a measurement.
{"formula": "CaBi2O4", "space_group": "C2/c", "property": "band gap under pressure", "method": {"name": "r²SCAN, from cells of slightly less and more volume with the shape and atoms relaxed, at 0 K", "program": "dft", "known_error": "In our tests of r²SCAN on nine mostly stiff crystals without moments, the gap's dE/d ln V was on average 1.0 eV from the measured one and its dE/dP 7 meV per GPa, though a soft crystal's error per GPa can be many times that."}, "notes": ["The slopes leave out spin–orbit coupling, which can change them.", "The remaining notes are on the crystal's structure and ground state.", "With spin–orbit coupling a gap in r²SCAN is usually too narrow, so it needn't be nearer the real one than the gap without."], "caution": "The crystal's structure or ground state is in some doubt; see the notes after the results.", "structure": {"cell": {"a": 16.814, "b": 11.64, "c": 12.342, "beta": 125.02}, "sites": [["Ca", "8f", 0.0469, 0.1007, 0.4188], ["Ca", "8f", 0.2066, 0.2129, 0.3365], ["Bi", "8f", 0.0624, 0.4065, 0.4395], ["Bi", "8f", 0.0844, 0.26, 0.9888], ["Bi", "8f", 0.1472, 0.0976, 0.7683], ["Bi", "8f", 0.1911, 0.4618, 0.7844], ["O", "8f", 0.004, 0.1069, 0.9242], ["O", "8f", 0.0597, 0.3657, 0.6054], ["O", "8f", 0.0644, 0.2834, 0.1392], ["O", "8f", 0.1019, 0.062, 0.2844], ["O", "8f", 0.1452, 0.2722, 0.4532], ["O", "8f", 0.1873, 0.0826, 0.6356], ["O", "8f", 0.2002, 0.4899, 0.6216], ["O", "8f", 0.2239, 0.1844, 0.1595]], "relaxed_in": "r²SCAN", "starting_structure": "a calculated one from the Materials Project"}, "values": {"gap_slope_with_pressure_meV_per_GPa": -73.3, "gap_slope_with_log_volume_eV": 2.2, "least_direct_gap_slope_with_log_volume_eV": 2.24, "hydrostatic_bulk_modulus_GPa": 30.0}, "ground_state": {"method": "r²SCAN", "program": "dft", "energy_above_hull_meV_per_atom": 0, "band_gap_eV": 3.03, "band_gap_with_spin_orbit_eV": 2.91, "magnetic_order": "none"}, "notes_on_the_results": {"notes": ["With 2% less and more volume (steps of 0.02 in ln V), and the shape and atoms relaxed, the pressure changes by +0.66 and −0.53 GPa, which is a bulk modulus of 30.0 GPa. Each 1% of volume changes a by 0.41%, b by 0.35% and c by 0.42%, and the angles too.", "The r²SCAN gap changes by −43 meV when squeezed and by +45 meV when stretched, so dE/d ln V is 2.20 eV and dE/dP is −73.3 meV per GPa.", "The least direct gap changes by −44 meV when squeezed and by +45 meV when stretched, so its dE/d ln V is 2.24 eV and its dE/dP is −74.6 meV per GPa.", "The remaining notes are on the crystal's structure and ground state.", "Learned potentials relaxed some other structures of this formula and put them higher, and DFT didn't calculate them, so one may still be lower.", "The ground state's band edges weren't searched for again with spin–orbit coupling, so its gap with that may be too wide.", "Without spin–orbit coupling, a wide gap in r²SCAN of an oxide of Bi is typically within about 10% of the measured edge of absorption."]}, "run_times": {"this_property": ["r²SCAN relaxation in a fixed cell, 9 runs (56 atoms, 45 k-points): from 71 s (3 steps) to 3.9 min (7 steps) on 16 vCPUs (AMD EPYC), summing to 17 min.", "r²SCAN single point with band energies, 3 runs (56 atoms, 12 k-points, bands at 37 k-points): 37 to 54 s each on 16 vCPUs (AMD EPYC), summing to 2.3 min.", "Together these used 5.2 vCPU-hours."]}}